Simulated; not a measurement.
{"formula": "Sc3Zn2Ga4", "space_group": "C2/m", "property": "orbital make-up of the electronic states", "method": {"name": "r²SCAN, with Löwdin's projections of the states", "program": "our DFT code", "known_error": "In our tests on 61 crystals, our DFT code and VASP agreed within 0.05 eV on a centre and 1 point on a share nine times in ten, but another choice of orbitals often changes a share by 10 to 60% of itself, and typically moves a centre by 0.1 eV, or by 0.3 for an early metal's d and 0.7 for a metal's p."}, "notes": ["Our DFT code projects the states on free atoms' orbitals, made orthogonal by Löwdin's method, and our own script averages over energy, so counts and shares are approximate.", "A shell's centre is the mean energy of the middle 80% of its filled states, over all its element's atoms, and its marks are the means around their 10% and 90% points. Its count includes its share of the bonds, so a formally empty shell has one too.", "In our tests against measurement (in arXiv:1505.05245 and arXiv:2007.11150), r²SCAN put the d states of Zn and Cd 1.6 to 3.2 eV too high.", "Energies are from the Fermi level, and states are counted down to −17 eV. A shell may have gaps between its marks, so its centre is a mean and needn't be a level. Weight in a distant band can pull a mark far out, and the centre too.", "Densities of states are of both spins, and are converged to about 5%, except beside narrow peaks and in dips. Those at the Fermi level are averaged over about 0.1 eV, so beside a steep edge they take in its tail.", "The rest of the states lies in shells that aren't named, such as most elements' outer s, or in no orbital, as between the atoms. Most metals' empty p shells aren't projected on, so their neighbours' counts and shares take in part of that weight.", "The d shell of Sc is wide enough to take in part of the neighbours' states, so its weight in the filled states and at the Fermi level can be too high."], "values": {"filled_shells": {"Sc 3d": {"electrons_per_atom": 2.0, "centre_eV": -1.78, "lower_mark_eV": -6.0, "upper_mark_eV": -0.2}, "Zn 3d": {"electrons_per_atom": 9.9, "centre_eV": -7.68, "lower_mark_eV": -8.0, "upper_mark_eV": -7.3}, "Ga 4s": {"electrons_per_atom": 1.2, "centre_eV": -7.08, "lower_mark_eV": -9.4, "upper_mark_eV": -3.1}, "Ga 4p": {"electrons_per_atom": 2.7, "centre_eV": -3.07, "lower_mark_eV": -7.3, "upper_mark_eV": -0.8}}, "states_at_the_fermi_level_per_eV_per_atom": 0.47, "mean_states_per_eV_per_atom_in_ranges_from_the_fermi_level": {"−1.5 to 0 eV": 0.44, "−0.3 to 0 eV": 0.56, "0 to 0.3 eV": 0.41, "0 to 1.5 eV": 0.37}, "shares_at_the_fermi_level_percent": {"Sc 3d": 67, "Ga 4p": 22, "Ga 4s": 1, "Zn 3d": 1, "the rest": 9}, "states_at_the_fermi_level_per_eV_per_atom_of_its_element": {"Sc 3d": 0.95, "Zn 3d": 0.017, "Ga 4s": 0.013, "Ga 4p": 0.23}}, "structure": {"cell": {"a": 9.903, "b": 4.275, "c": 8.095, "beta": 114.45}, "sites": [["Sc", "2a", 0, 0, 0], ["Sc", "4i", 0.3352, 0, 0.3332], ["Zn", "4i", 0.3855, 0, 0.7176], ["Ga", "4i", 0.058, 0, 0.3885], ["Ga", "4i", 0.2778, 0, 0.9405]], "relaxed_in": "r²SCAN", "starting_structure": "a calculated one from the Alexandria database"}, "ground_state": {"method": "r²SCAN", "program": "our DFT code", "energy_above_hull_meV_per_atom": 19, "magnetic_order": "none"}, "notes_on_the_results": {"notes": ["Within 1.5 eV of the Fermi level the density of states, per eV and atom and averaged over about 0.1 eV, is highest (0.58) at −0.15 eV. Within 1.5 eV of the Fermi level it is lowest (0.28) at +0.90 eV."]}, "run_times": {"this_property": ["Our DFT code, r²SCAN single point with density of states (9 atoms, 10×10×10 k-mesh, 18×18×18 k-mesh for the density of states): 85 s on 16 vCPUs (AMD EPYC)."]}}